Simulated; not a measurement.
{"formula": "LiN", "space_group": "Immm", "property": "orbital make-up of the electronic states", "method": {"name": "r²SCAN, with Löwdin's projections of the states", "program": "our DFT code", "known_error": "In our tests on 61 crystals, our DFT code and VASP agreed within 0.05 eV on a centre and 1 point on a share nine times in ten, but another choice of orbitals often changes a share by 10 to 60% of itself, and typically moves a centre by 0.1 eV, or by 0.3 for an early metal's d and 0.7 for a metal's p."}, "notes": ["Our DFT code projects the states on free atoms' orbitals, made orthogonal by Löwdin's method, and our own script averages over energy, so counts and shares are approximate.", "A shell's centre is the mean energy of the middle 80% of its filled states, over all its element's atoms, and its marks are the means around their 10% and 90% points. Its count includes its share of the bonds, so a formally empty shell has one too.", "What a shell has below the lowest energy that is counted, as in the 2s bands of N, O and F, is left out, so its count can be short.", "Energies are from the Fermi level, and states are counted down to −12 eV. A shell may have gaps between its marks, so its centre is a mean and needn't be a level. Weight in a distant band can pull a mark far out, and the centre too.", "Densities of states are of both spins, and are converged to about 5%, except beside narrow peaks and in dips. Those at the Fermi level are averaged over about 0.1 eV, so beside a steep edge they take in its tail.", "The rest of the states lies in shells that aren't named, such as most elements' outer s, or in no orbital, as between the atoms. Most metals' empty p shells aren't projected on, so their neighbours' counts and shares take in part of that weight."], "values": {"filled_shells": {"N 2p": {"electrons_per_atom": 3.8, "centre_eV": -6.02, "lower_mark_eV": -9.0, "upper_mark_eV": -0.9}}, "states_at_the_fermi_level_per_eV_per_atom": 0.18, "mean_states_per_eV_per_atom_in_ranges_from_the_fermi_level": {"−1.5 to 0 eV": 0.24, "−0.3 to 0 eV": 0.18, "0 to 0.3 eV": 0.18, "0 to 1.5 eV": 0.26}, "shares_at_the_fermi_level_percent": {"N 2p": 91, "the rest": 9}, "states_at_the_fermi_level_per_eV_per_atom_of_its_element": {"N 2p": 0.32}}, "structure": {"cell": {"a": 3.06, "b": 4.404, "c": 10.623}, "sites": [["Li", "2a", 0, 0, 0], ["Li", "2c", 0.5, 0.5, 0], ["Li", "4i", 0, 0, 0.2479], ["N", "8l", 0, 0.3569, 0.1225]], "relaxed_in": "r²SCAN", "starting_structure": "a calculated one from the Open Quantum Materials Database"}, "ground_state": {"method": "r²SCAN", "program": "our DFT code", "energy_above_hull_meV_per_atom": 0, "magnetic_order": "none"}, "notes_on_the_results": {"notes": ["Within 1.5 eV of the Fermi level the density of states, per eV and atom and averaged over about 0.1 eV, is highest (0.51) at +1.30 eV. Within 1.5 eV of the Fermi level it is lowest (0.16) at +0.45 eV."]}, "run_times": {"this_property": ["Our DFT code, r²SCAN single point with density of states (8 atoms, 12×12×12 k-mesh, 22×22×22 k-mesh for the density of states): 17 s on 16 vCPUs (AMD EPYC)."]}}